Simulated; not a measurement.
{"formula": "MgPtGa", "space_group": "P-62m", "property": "relaxed structure and formation energy", "method": {"name": "r²SCAN", "program": "our DFT code", "known_error": "On alloys and other crystals with few anions or none in our tests, it missed measured formation enthalpies by 0.05 eV per atom and volumes by 1.5% on average. Its competing phases and elements may have used any of our builds. Put on one zero, their energies agreed within 0.13 meV per atom in nine of ten, but about one magnetic run in fifty ended in another state."}, "notes": ["A learned potential took the relaxation's first steps, and DFT finished it. No distortion of lower symmetry was looked for, except any that an order of spins or orbitals brings, so the crystal may be unstable against one.", "The values with spin–orbit coupling rest on a further run, with no atom moved. All the others leave it out. In our tests on six compounds, our DFT code and VASP differed by 0.01 eV per atom on average in the coupling's effect on the formation energy.", "The hull is built from a list of measured and predicted phases of these elements, in the same method. Most of those were relaxed by a learned potential and then loosely by DFT, which in a few left the potential's cell as it was.", "In our tests the cohesive energies of 22 transition metals missed by 0.4 eV per atom on average, and a compound carries its elements' errors in proportion.", "The states at the Fermi level are averaged over about 0.1 eV.", "A label such as Pt1 counts that element's sites, in the structure's order.", "The formation energy is relative to hcp Mg, fcc Pt and α-Ga."], "structure": {"cell": {"a": 6.826, "c": 3.756}, "sites": [["Mg", "3f", 0.4037, 0, 0], ["Pt", "1a", 0, 0, 0], ["Pt", "2d", "1/3", "2/3", 0.5], ["Ga", "3g", 0.7384, 0, 0.5]], "relaxed_in": "r²SCAN", "before_relaxation": {"source": "a calculated one from the Alexandria database", "space_group": "P-62m", "cell": {"a": 6.787, "c": 3.916}, "sites": [["Mg", "3f", 0.4082, 0, 0], ["Pt", "1a", 0, 0, 0], ["Pt", "2d", "1/3", "2/3", 0.5], ["Ga", "3g", 0.7429, 0, 0.5]]}}, "values": {"formation_energy_eV_per_atom": -0.76, "energy_above_hull_meV_per_atom": 23, "cohesive_energy_eV_per_atom": 4.17, "band_gap_eV": 0.0, "states_at_fermi_level_per_eV_per_atom": 0.29, "unenhanced_sommerfeld_coefficient_mJ_per_K2_per_mol_of_atoms": 0.68, "density_g_per_cm3": 9.5, "volume_Å3_per_atom": 16.84, "magnetic_order": "none", "formation_energy_with_spin_orbit_eV_per_atom": -0.737, "band_gap_with_spin_orbit_eV": 0.0, "states_at_fermi_level_with_spin_orbit_per_eV_per_atom": 0.3, "dimensions_of_bonding": 3, "is_polar": false, "nearest_neighbours_Å": {"Pt–Ga": 2.56, "Mg–Pt": 2.76}, "neighbours": {"Mg": "5 Pt (1 at 2.76 and 4 at 2.80 Å) and 6 Ga (2 at 2.96 and 4 at 3.06 Å)", "Pt1": "6 Ga at 2.59 Å and 3 Mg at 2.76 Å", "Pt2": "3 Ga at 2.56 Å and 6 Mg at 2.80 Å", "Ga": "4 Pt (2 at 2.56 and 2 at 2.59 Å), 6 Mg (2 at 2.96 and 4 at 3.06 Å) and 2 Ga at 3.09 Å"}, "shortest_distances_of_other_pairs_Å": {"Mg–Mg": 3.6, "Pt–Pt": 3.76}, "lowest_mixture_of_other_formulas": [{"formula": "Mg2Pt2Ga3", "space_group": "C2/m", "share_of_atoms": 0.583, "formation_energy_eV_per_atom": -0.694, "structure_is_from": "Alexandria"}, {"formula": "Mg2Pt2Ga", "space_group": "Immm", "share_of_atoms": 0.417, "formation_energy_eV_per_atom": -0.836, "structure_is_from": "Alexandria"}], "energy_above_that_mixture_meV_per_atom": -6}, "notes_on_the_results": {"notes": ["The crystal lies 23 meV per atom above another structure of this formula, one built by analogy with a form of CaPtGa, in space group Pnma. That structure has a formation energy of −0.782 eV per atom and 16.8 Å³ per atom, and is listed with 12 atoms in its primitive cell. On its own mesh of k-points, that structure's gap is zero in r²SCAN.", "No lower state came from starting with parallel spins."]}, "run_times": {"relaxation_and_ground_state": ["The learned potential PET-MAD, first guess at the structure, which DFT may not use (9 atoms): 9 s on 4 vCPUs (AMD EPYC).", "Our DFT code, r²SCAN single point, 5 runs (9 atoms): from 22 s (250 k-points, light settings) to 49 s (832 k-points) on 4 vCPUs (Intel Xeon), summing to 2.6 min.", "Our DFT code, r²SCAN relaxation (9 atoms, 360 k-points, 9 steps): 74 s on 4 vCPUs (Intel Xeon).", "Our DFT code, r²SCAN single point with band energies (9 atoms, 396 k-points, bands at 148 k-points): 7 s on 16 vCPUs (AMD EPYC).", "Our DFT code, r²SCAN single point with density of states (9 atoms, 200 k-points, 1,600-point k-mesh for the density of states): 17 s on 4 vCPUs (Intel Xeon).", "Our DFT code, r²SCAN+SOC single point with density of states (9 atoms, 200 k-points, 1,600-point k-mesh for the density of states): 33 s on 16 vCPUs (Intel Xeon).", "Together these used 28 vCPU-minutes."]}}